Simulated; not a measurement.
{"film": "amorphous In–Ga oxide (In:Ga = 2:1)", "defect": "one H in an oxygen vacancy", "method": "Plane-wave PAW DFT in VASP 6.6.1, with the potentials In_d, Ga_d_GW, Zn, O and H, at 450 eV, in a periodic amorphous cell of about 72 metal atoms, made self-consistent at the one k-point (¼, ¼, ¼). Each run begins with a rough one in PBEsol, which in a charged cell gives a BRMIX warning, as it starts from neutral atoms. Every run is a single point at a structure that r²SCAN relaxed in our DFT code, in a cell that a learned potential had quenched. A defect's structure is a minimum from a search about one site. It needn't be the lowest there, nor its charge the stable one. The cell has one defect for about 100 O, and a uniform background cancels any charge. Its O are matched to the perfect film's by the least movement, which also names any vacant site, and a distance from the defect is from the nearest of that site and its H. r²SCAN and LAK are meta-GGAs, and HSE06 is a screened hybrid. A shift is a core electron's binding energy, as XPS sees it, less its element's mean in the perfect cell. An initial-state shift has no hole, and is that of the depth of r²SCAN's 1s level, for the metals too. A shift with the hole comes from the cost in total energy of taking an electron from one atom's O 1s, In 3d, Ga 2p or Zn 2p shell and out of the cell, while the valence electrons relax, without spin, and the atoms and the other core electrons are held. That cost less the 1s level's depth is set against its mean over eight O, or two atoms of that metal, drawn at random from the perfect cell, and the difference is added to the initial-state shift. A defect's cell is aligned with the perfect one on the levels of the half of the atoms that lie furthest from the defect. The atoms described are any hydroxyl's O, the nearest metal to any H on metal and, where electrons are trapped, the nearby metal or pair of metals whose spheres gain most s electrons in r²SCAN. Beside an H, those must also match the metals that hold the electrons in our DFT code. If that leaves no O or no metal, the most changed one is added, which is that within 4 Å whose 1s level the defect moves most, up or down. In, Ga and Zn count as bonded to O within 2.65, 2.35 and 2.5 Å, and to H within 2.45, 2.2 and 2.25, and H to O within 1.3.", "film's_making": "The film is modelled by 8 cubic, periodic and stoichiometric cells of 180 atoms, with no surface and no hydrogen of their own. A learned potential cooled each from a melt, at 10 K/ps from 1,900 to 700 K, at no pressure. r²SCAN relaxed the cells to zero pressure, though a cube keeps a shear stress of about 1 GPa, and aged them: it put a vacancy (neutral, and +2) or a proton at each O, or a hydride beside each metal atom, relaxed, undid that and relaxed again, and kept any form that was over 0.04 eV lower with no O–O or metal–metal bond. A wider search can still find lower ones. A sputtered or ALD film isn't made so, and its structure may differ.", "known_errors": "An initial-state shift can have the wrong sign beside a defect: in our first 450 or so defects, r²SCAN's hole added 0.4 to 1.0 eV at a hydroxyl, and took 0.3 to 1.0 eV from a metal with trapped electrons, 0.2 ± 0.1 from a hydride's metal and 0.1 ± 0.2 from an O beside a vacancy. Beside a charged defect that was alone, with no free carriers, the shifts would be roughly 0.2 eV higher for each positive charge and lower for each negative one, which can be 100% of them, and that isn't added. The few drawn atoms leave the zero of the shifts with a hole unsure by about 0.04 eV, or 8% of a shift of 0.5 eV. In five defects' cells, a cutoff of 600 eV or four k-points moved r²SCAN's shifts by at most 0.01 eV, or 2% of their mean size. Between gases, such shifts were within about 5% of those of PySCF with all electrons, though each metal had only two or three gases. No larger cell was tried, and no second code has repeated a film.", "lab_check": "Against hydroxyls' measured O 1s shifts in eight crystalline hydroxides and oxyhydroxides, r²SCAN's were 14% (0.16 eV) off on average, mostly too small, which passes our bar of 25%. LAK's and HSE06's were 12% off. In amorphous InGaZnO₄, ZnGa₂O₄ and ZnAl₂O₄, seven separations of O 1s from a metal's line, less the same in that metal's own oxide, were 92% (0.23 eV) off in r²SCAN, which misses that bar, though the sources themselves scatter by 0.1 to 0.3 eV. The shifts of metal–metal bonds in GaSe and InSe had the right sign and were 33% too small, but are too few for a test. No shift at a vacancy or a hydride was checked.", "series": "XPS shifts: single H atoms in oxygen vacancies in amorphous In–Ga oxide (In:Ga = 2:1)", "cell": {"name": "cell 4, site 80, from a later search", "atoms_with_no_defect": "In48 Ga24 O108", "side_Å": 13.19, "film's_density_g/cm³": 6.44}, "charge": "−1", "hydrogen_is": "H on metal", "metals_about_the_vacant_site_in_the_perfect_film": "In2Ga", "atoms_within_4_Å_of_the_defect_or_described_below,_by_their_numbers_in_this_cell,_xyz_in_Å": "the vacant site: 1.12 0.71 0.12; H 179: 0.00 0.00 0.00; In 17: 2.51 -0.05 -0.15; In 33: -0.68 0.78 1.42; Ga 65: 1.36 2.24 -0.83; O 143: -2.24 -0.68 0.56; In 14: -0.68 -2.18 0.82; O 101: -0.33 2.83 -0.07; In 23: -1.99 -0.65 -1.53; O 83: 1.77 -1.88 0.62; O 163: -0.70 -2.36 -1.29; O 78: -0.20 -1.10 2.65; O 107: 3.39 1.55 1.92; O 165: -1.36 1.17 -2.49; O 160: 2.47 3.46 0.24; O 121: 0.42 1.76 2.92; O 129: 1.45 2.38 -2.70; O 112: 4.22 0.95 -1.02; O 81: 2.71 -1.69 -1.76; In 18: 2.05 3.03 2.55; O 178: -2.24 1.74 2.40; In 7: 4.48 2.55 0.28; In 37: 1.10 -3.08 -2.22; In 3: -1.88 3.12 -1.54", "about_this_form": ["In r²SCAN this form's highest filled level lies over the conduction edge or within 0.3 eV of it, so in a larger cell the band may take its electrons.", "Its H is bonded as at charge +1, and metals nearby trap the two further electrons. Except in Ga-rich films with no In, such forms nearly always lie over their site's form at +1 in HSE06, even with the Fermi level at the conduction edge."], "atoms": [{"line": "O 1s of atom 81", "is": "the most changed O within 4 Å", "neighbours_(and_how_many_O_each_metal_has)": "Ga at 2.11 Å (6 O), In at 2.12 Å (5 O), In at 2.18 Å (5 O), In at 2.31 Å (4 O)", "from_the_defect_Å": 3.44, "in_the_perfect_film": "Ga at 1.92 Å (5 O), In at 2.09 Å (5 O), In at 2.18 Å (6 O)", "moved_from_there_Å": 0.45, "initial-state_shift_in_r²SCAN_eV": -0.08, "of_which_the_change_from_the_perfect_film_eV": 0.37, "shift_with_the_hole_eV": {"r²SCAN": -0.27, "LAK": -0.27, "HSE06": -0.3}}, {"line": "In 3d of atom 33", "is": "the nearest metal to an H on metal", "neighbours": "O at 2.07, 2.11, 2.30, 2.30 and 2.55 Å; H at 1.76 Å; nearest metal In at 3.03 Å", "from_the_defect_Å": 1.76, "in_the_perfect_film": "O at 2.11, 2.11, 2.11, 2.13, 2.23 and 2.46 Å; nearest metal In at 3.11 Å", "moved_from_there_Å": 0.18, "initial-state_shift_in_r²SCAN_eV": 0.2, "of_which_the_change_from_the_perfect_film_eV": 0.56, "shift_with_the_hole_eV": {"r²SCAN": -0.09, "LAK": -0.07, "HSE06": -0.1}}, {"line": "In 3d of atom 17", "is": "a metal with a share of the trapped electrons", "neighbours": "O at 2.11, 2.16, 2.31 and 2.48 Å; nearest metal Ga at 2.65 Å", "from_the_defect_Å": 1.61, "in_the_perfect_film": "O at 2.07, 2.15, 2.20, 2.21, 2.26 and 2.35 Å; nearest metal Ga at 2.99 Å", "moved_from_there_Å": 1.04, "s_electrons_gained_in_r²SCAN": 0.15, "initial-state_shift_in_r²SCAN_eV": 0.16, "of_which_the_change_from_the_perfect_film_eV": 0.08, "shift_with_the_hole_eV": {"r²SCAN": -0.47, "LAK": -0.46, "HSE06": -0.51}}, {"line": "Ga 2p of atom 65", "is": "a metal with a share of the trapped electrons", "neighbours": "O at 1.87, 1.95 and 1.97 Å; nearest metal In at 2.65 Å", "from_the_defect_Å": 1.81, "in_the_perfect_film": "O at 1.82, 1.85, 1.91 and 1.92 Å; nearest metal In at 3.16 Å", "moved_from_there_Å": 0.17, "s_electrons_gained_in_r²SCAN": 0.11, "initial-state_shift_in_r²SCAN_eV": 0.13, "of_which_the_change_from_the_perfect_film_eV": 0.11, "shift_with_the_hole_eV": {"r²SCAN": -0.39, "LAK": -0.51, "HSE06": -0.44}}], "other_atoms_within_4_Å": {"columns": "the atom (and its neighbours), its distance from the defect in Å, its initial-state shift in r²SCAN, and the change in that from the perfect film, in eV", "rows": ["O 143 (In4, was In3) 2.41 -0.28 -0.05", "In 14 (6 O and 1 H, was 6 O) 2.43 -0.09 0.11", "O 101 (In3Ga) 2.57 0.40 0.05", "In 23 (5 O) 2.59 0.15 0.13", "O 83 (In3Ga) 2.65 -0.28 -0.24", "O 163 (In4) 2.78 0.15 0.07", "O 78 (In3Ga, was In2Ga) 2.87 0.16 0.31", "O 107 (In2Ga, was In3Ga) 3.02 0.23 -0.34", "O 165 (In4) 3.07 0.10 0.08", "O 160 (In3Ga) 3.07 0.45 -0.05", "O 121 (In3) 3.07 -0.36 0.04", "O 129 (In2Ga) 3.29 -0.29 -0.03", "O 112 (In3) 3.31 -0.44 -0.17", "In 18 (5 O) 3.48 0.44 -0.13", "O 178 (In3Ga) 3.71 0.30 0.13", "In 7 (5 O) 3.84 0.00 -0.08", "In 37 (5 O, was 6 O) 3.96 0.15 0.31", "In 3 (6 O) 3.96 -0.13 0.11"]}, "initial-state_shifts_in_r²SCAN_of_the_cell's_107_O": {"mean_change_from_the_perfect_film_of_the_13_within_4_Å_eV": 0.01, "greatest_eV": {"here": 0.59, "at_the_same_sites_in_the_perfect_film": 0.6}, "number_over_+0.8_eV": {"here": 0, "at_the_same_sites_in_the_perfect_film": 0}}, "rough_addition_to_the_shifts_beside_the_defect_if_it_were_alone,_with_no_background_or_free_carriers,_as_a_point_charge_in_the_film's_calculated_static_permittivity_eV": -0.17, "mean_seconds_for_one_hole_on_16_vCPUs,_with_the_last_two_starting_from_r²SCAN's_orbitals": {"the start in PBEsol": 280, "r²SCAN": 429, "LAK": 600, "HSE06": 2311}, "run_times": ["r²SCAN ground state, with core levels and field gradients, in VASP, 2 runs (180 atoms): 629 to 1,107 s each on 16 vCPUs (AMD EPYC).", "single points with a core hole in r²SCAN, then LAK, then HSE06, in VASP, 4 runs (180 atoms): 2,758 to 4,640 s each on 16 vCPUs (AMD EPYC, Intel Xeon).", "LAK ground state, with core levels and field gradients, in VASP (180 atoms): 859 s on 16 vCPUs (AMD EPYC).", "HSE06 ground state, with core levels and field gradients, in VASP (180 atoms): 3,119 s on 16 vCPUs (AMD EPYC)."]}